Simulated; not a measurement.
{"formula": "Ba(PF6)F", "space_group": "P-1", "property": "point defect", "of": {"defect": "Y on Ba's site"}, "method": {"name": "HSE06 supercell at one k-point, with the atoms held where r²SCAN left them after a search in PBEsol, and corrected for its size", "program": "VASP 6.6.1, with our DFT code for the band gap and the permittivities, and pydefect 0.10.1 for the correction"}, "notes": ["Charges from +1 to −1 were calculated, in a supercell of 90 atoms whose images lie 10.7 Å apart. There, at one mean-value k-point, away from Γ, VASP relaxed twelve defect structures with PBEsol, and then, with r²SCAN, the best at each charge that the defect held. A relaxation stops, often at its first step in the second functional, once it is predicted to gain under 4 meV more in the first or 8 meV in the second, and that gain is counted. One that runs out of steps may have up to 50 meV left. The size correction (after Kumagai and Oba) uses a static permittivity of 6.5 to 7.9 by axis.", "This Y has its usual valence at a charge of +1, so at −1 the last electrons may be trapped on the host's atoms beside it. Only the nearest neighbours are listed, so longer bonds may be left out.", "The remaining notes are on the crystal's structure and ground state.", "The gap of a halide in r²SCAN is typically 25 to 35% too narrow, by our tests."], "caution": "Some of these results are doubtful; see the notes after them.", "structure": {"cell": {"a": 4.705, "b": 7.306, "c": 7.516, "alpha": 106.23, "beta": 102.12, "gamma": 90.3}, "sites": [["Ba", "2i", 0.1691, 0.3317, 0.2772], ["P", "2i", 0.3576, 0.1907, 0.7951], ["F", "2i", 0.1096, 0.0691, 0.8459], ["F", "2i", 0.1492, 0.1808, 0.5941], ["F", "2i", 0.2149, 0.386, 0.8942], ["F", "2i", 0.2837, 0.5905, 0.5946], ["F", "2i", 0.3951, 0.6865, 0.2478], ["F", "2i", 0.4367, 0.7954, 0.9973], ["F", "2i", 0.5048, 0.0045, 0.2964]], "relaxed_in": "r²SCAN", "starting_structure": "a guess, made by putting other elements into another crystal's structure, and relaxing or resizing it with learned potentials"}, "values": {"host_band_gap_eV": 8.68, "stable_charges": [1, -1], "transition_levels": [{"charges": "+1/-1", "above_valence_band_eV": 5.64, "below_conduction_band_eV": 3.05}]}, "ground_state": {"method": "r²SCAN", "program": "our DFT code", "energy_above_hull_meV_per_atom": 0, "magnetic_order": "none"}, "notes_on_the_results": {"notes": ["VASP then ran HSE06 on three of the defect's structures and on the perfect cell, with the atoms held. Those are the states that were stable in r²SCAN or might become so, and the hybrid hasn't tested any other charge. The valence-band top is the perfect cell's highest level, moved by r²SCAN's step from its k-point to the true top, and the gap of 8.7 eV is HSE06's by our DFT code.", "As the Fermi level rises through the gap, the defect's charge goes from +1 to −1. (+1/−1) lies 5.64 eV above the valence-band top and 3.05 eV below the conduction-band bottom. It takes more than one electron at once (negative U), and there the charge 0 lies 0.74 eV higher.", "Counting from the valence-band top, the study from r²SCAN's energies, in the same gap, has (+1/−1) at 5.52 eV.", "At a charge of +1, it has 8 F at 2.11 to 3.03 Å, where Ba had 9 F at 2.52 to 3.06 Å (of which 1 F is now 3.63 Å away), and lies 0.6 Å off the site, and 2 F atoms have moved 0.6 to 0.8 Å towards the defect's site. At a charge of −1, it has 6 F at 1.97 to 2.91 Å, where Ba had 9 F at 2.52 to 3.06 Å (of which 3 F are now 3.28 to 4.05 Å away), and lies 0.6 Å off the site, and one F atom has moved 1.7 Å towards the defect's site.", "HSE06 often makes so wide a gap too narrow, by a few tenths of an eV or, in the widest, by over 2 eV, so levels may lie further from one edge or both than is given, and one just inside the true gap may be missed."], "on_the_method": {"known_error": "Twenty donors' levels were 0.13 eV from measured ones on average, but the eight deeper than 0.1 eV were 0.3 off and the worst 1.2."}}, "run_times": {"this_property": ["Our DFT code, r²SCAN single point (18 atoms, 45 k-points): 16 s on 4 vCPUs (Intel Xeon).", "Our DFT code, HSE06 single point (18 atoms, 24 k-points): 69 s on 16 vCPUs (Intel Xeon).", "Our DFT code, r²SCAN single point with band energies (18 atoms, 96 k-points, bands at 4 k-points): 17 s on 16 vCPUs (Intel Xeon).", "Our DFT code, r²SCAN DFPT Γ-point phonons, permittivity and Born charges with their ground state (18 atoms, 45 k-points, further k-points of its own for the field's response): 32 s on 16 vCPUs (AMD EPYC).", "pydefect, finite-size charge corrections, 13 runs: 2 to 3 s each on 4 vCPUs, summing to 27 s.", "Its runs, timed or not, include those on the perfect crystal, and the semilocal search for the defect's structures."]}}